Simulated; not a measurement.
{"material": "amorphous Co₆₂B₂₃Zr₉Mo₆", "nominal_atomic_percent": {"B": 23.0, "Co": 62.0, "Mo": 6.0, "Zr": 9.0}, "how_its_cells_were_made": "The learned potential PET-OMat-S 1.0 cooled 4 melts of about 100 atoms (starting temperature 2800 to 3400 K) at 76 to 94 K/ps, with its pressure corrected to DFT's, to 45% of their starting temperature, and then to 300 K in a few ps. VASP, in r²SCAN at one k-point, with collinear spin from a ferromagnetic start, then relaxed each glass's atoms and volume at 0 K. So fast a quench leaves more disorder than a real glass has, and the composition may really crystallise or unmix.", "cell": "Number 2 of 4. One cell's values scatter about the glass's.", "atoms_in_the_cell": {"B": 23, "Co": 63, "Mo": 6, "Zr": 9}, "structure": {"method": "A learned potential's quench, relaxed in r²SCAN by VASP.", "cubic_cell_side_angstrom": 10.32, "positions_angstrom": {"B": [[2.09, 8.88, 7.19], [1.99, 3.33, 0.94], [7.36, 6.06, 5.76], [0.73, 7.31, 9.68], [0.29, 1.72, 8.72], [0.8, 1.94, 1.46], [7.88, 5.47, 9.8], [7.48, 5.96, 2.83], [2.77, 8.35, 4.48], [6.57, 9.44, 5.09], [5.67, 2.9, 9.72], [4.12, 8.52, 7.17], [3.44, 0.48, 1.36], [2.27, 3.65, 3.72], [0.83, 1.9, 5.55], [6.33, 7.88, 0.5], [4.63, 6.92, 7.85], [3.69, 6.56, 4.45], [4.63, 7.18, 0.98], [7.16, 9.84, 8.15], [4.03, 3.57, 6.6], [3.08, 9.89, 10.18], [1.79, 5.28, 6.66]], "Co": [[9.06, 0.45, 8.13], [5.14, 0.77, 4.76], [5.48, 5.6, 3.89], [4.58, 1.01, 10.13], [10.06, 8.5, 0.97], [7.33, 7.51, 4.45], [4.47, 1.64, 6.98], [5.52, 3.33, 5.26], [3.38, 10.23, 8.22], [7.93, 8.78, 2.37], [6.55, 7.6, 6.95], [3.34, 10.08, 3.31], [2.98, 7.14, 6.23], [2.0, 3.17, 7.14], [2.09, 1.69, 9.88], [5.4, 5.64, 6.22], [8.04, 9.29, 6.35], [3.25, 4.74, 5.11], [0.85, 3.91, 5.12], [9.77, 0.05, 2.41], [9.16, 2.96, 4.44], [2.65, 2.12, 2.34], [0.58, 6.16, 1.23], [0.85, 7.03, 7.58], [10.07, 4.97, 7.08], [5.6, 9.88, 6.8], [6.04, 7.29, 2.38], [9.88, 2.64, 6.99], [8.03, 6.98, 0.83], [4.75, 3.3, 3.14], [9.99, 0.86, 0.13], [9.56, 0.69, 5.55], [1.29, 8.37, 2.91], [0.69, 3.94, 2.48], [3.84, 3.02, 8.71], [1.34, 0.74, 7.1], [9.06, 7.05, 6.22], [1.57, 10.27, 1.41], [7.76, 5.47, 7.72], [5.03, 1.18, 2.27], [5.8, 9.41, 3.26], [7.61, 4.08, 5.9], [3.55, 5.22, 7.59], [9.37, 6.93, 2.8], [0.09, 9.03, 6.67], [0.18, 3.28, 0.04], [3.31, 9.81, 5.82], [4.95, 8.09, 5.08], [4.03, 3.15, 0.7], [2.82, 7.63, 8.65], [9.04, 2.27, 1.81], [5.85, 3.84, 7.82], [6.29, 1.27, 8.69], [8.9, 5.32, 4.33], [6.29, 6.53, 9.18], [4.79, 9.22, 1.15], [9.76, 5.66, 9.43], [1.29, 10.08, 4.63], [0.6, 1.72, 3.54], [6.61, 2.4, 1.11], [3.77, 7.78, 2.89], [4.16, 5.98, 9.79], [7.19, 3.79, 3.34]], "Mo": [[2.5, 7.85, 0.73], [8.77, 4.64, 1.45], [1.0, 9.54, 9.16], [5.34, 8.83, 9.08], [2.99, 2.01, 4.96], [9.42, 8.83, 4.33]], "Zr": [[3.14, 5.31, 2.18], [1.84, 4.92, 9.39], [1.05, 6.45, 4.58], [7.49, 10.28, 0.36], [8.68, 7.97, 8.76], [6.03, 4.96, 0.98], [7.54, 1.01, 3.49], [8.24, 3.06, 9.17], [7.25, 1.58, 6.43]]}}, "density": {"method": "The volume that VASP's r²SCAN gave after the learned potential's quench.", "known_error": "Against 31 measured amorphous metals it was 3% high on average, and its root-mean-square error in a change was 9%.", "g_per_cm3": 8.09}}